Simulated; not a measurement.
{"formula": "Cs2Li3I5", "space_group": "C2/m", "property": "effective masses", "method": {"name": "r²SCAN+rVV10 without spin–orbit coupling or phonons, as the bare bands' conductivity masses, averaged over each edge's carriers at 300 K", "program": "The DFT code and BoltzTraP2 26.3.1", "known_error": "In our tests against HSE06 with spin–orbit coupling, r²SCAN's mean masses were 8% off for the electrons of 12 semiconductors and 13% off for the holes of nine, which were mostly too light."}, "notes": ["A carrier's mass is the harmonic mean over directions.", "The distance to the next band is the least at one k-point, among the states within 0.1 eV of the edge.", "Spin–orbit coupling on its heavy atoms can change the masses markedly.", "The remaining notes are on the crystal's structure and ground state.", "The gap of a halide in r²SCAN+rVV10 is typically 25 to 35% too narrow, by our tests.", "With spin–orbit coupling a gap in r²SCAN+rVV10 is usually too narrow, so it needn't be nearer the real one than the gap without."], "values": {"electron_mass_mₑ": 0.45, "electron_masses_by_direction_mₑ": {"along b": 0.35, "at 2° from a": 0.44, "at 2° from the normal to the ab plane": 0.62}, "electron_density_of_states_mass_mₑ": 0.56, "effective_density_of_conduction_states_at_300_K_per_cm3": 1.1e+19, "conduction_bottom_at": "Γ", "distance_to_the_next_conduction_band_eV": 0.5, "hole_mass_mₑ": 1.3, "hole_masses_by_direction_mₑ": {"at 4° from c": 0.59, "across that direction": 3.4}, "hole_density_of_states_mass_mₑ": 1.6, "effective_density_of_valence_states_at_300_K_per_cm3": 5.3e+19, "valence_top_at": "Γ", "distance_to_the_next_valence_band_eV": 0.14}, "structure": {"cell": {"a": 16.652, "b": 4.653, "c": 10.834, "beta": 115.58}, "sites": [["Cs", "4i", 0.1841, 0, 0.7256], ["Li", "2a", 0, 0, 0], ["Li", "4i", 0.4489, 0, 0.7071], ["I", "2d", 0, 0.5, 0.5], ["I", "4i", 0.1418, 0, 0.3079], ["I", "4i", 0.3972, 0, 0.0588]], "relaxed_in": "r²SCAN+rVV10", "starting_structure": "a calculated one from the Materials Project"}, "ground_state": {"method": "r²SCAN+rVV10", "program": "dft", "energy_above_hull_meV_per_atom": 0, "magnetic_order": "none"}, "run_times": {"this_property": ["r²SCAN+rVV10 single point with band energies, 6 runs (10 atoms, 30 k-points): from 7 s (bands at 43 k-points) to 18 s (bands at 111 k-points) on 16 vCPUs (AMD EPYC), summing to 89 s.", "BoltzTraP2, band interpolation and Boltzmann transport (10 atoms, 8 bands, 598 irreducible k-points): 19 s on 4 vCPUs (Intel Xeon).", "Together these used 25 vCPU-minutes."]}}